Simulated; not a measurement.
{"formula": "Ba2U3S9", "space_group": "C2/c", "property": "electric field gradients and quadrupole couplings", "method": {"name": "r²SCAN+rVV10", "program": "dft", "known_error": "In our tests on 74 crystals, none a known magnet or with a U, 83 quadrupole couplings lay typically 10% from the measured ones, but small ones can be far off, and in four salts with nearly degenerate d orbitals Fe's Mössbauer splittings were mostly 1.6 to 3 times too large."}, "notes": ["The gradients are for atoms at rest. Vzz is the tensor's principal value of largest size. A coupling is the size of eQVzz/h, for the isotope's tabulated quadrupole moment Q (Stone, IAEA, INDC(NDS)-0833, 2021). A site's number counts its element's sites in the structure's order.", "Spin–orbit coupling is left out, which can move the gradients at and beside U. In our tests it moved some heavy elements' by next to nothing, and Bi's in Bi₂Se₃ by over half.", "The gradients are those of the magnetic state, whose order, uneven filling of the orbitals or slight distortion can give a site a gradient or an asymmetry that the structure's symmetry forbids. Where it makes a site's atoms differ, the largest is given. An NQR line leaves out the hyperfine field of that order, which would split it.", "The remaining notes are on the crystal's structure and ground state.", "A partly filled 5f shell has several states in r²SCAN, and a calculation can end in one that is up to 0.1 eV per atom above the lowest, with another gap and another ranking of the magnetic orders.", "The ground state's moments on uranium are the spins alone, without the orbital moments that spin–orbit coupling brings. The real moments on uranium, and their order, may be quite different, or they may vanish.", "r²SCAN puts the filled 5f levels of uranium too high and the empty ones too low, so the real gap may be much wider than r²SCAN's.", "r²SCAN+rVV10 can choose the wrong magnetic order, or give one to a crystal that really has none."], "caution": "Some of these results are doubtful; see the notes after them.", "structure": {"cell": {"a": 11.926, "b": 13.079, "c": 10.827, "beta": 111.25}, "sites": [["Ba", "8f", 0.1854, 0.0063, 0.2485], ["U", "4c", 0.25, 0.25, 0], ["U", "8f", 0.0806, 0.2522, 0.4944], ["S", "4e", 0, 0.1775, 0.25], ["S", "8f", 0.0698, 0.1172, 0.9529], ["S", "8f", 0.1026, 0.3762, 0.0466], ["S", "8f", 0.1631, 0.2956, 0.7484], ["S", "8f", 0.2391, 0.3788, 0.4612]], "relaxed_in": "r²SCAN+rVV10", "starting_structure": "a calculated one from the Alexandria database"}, "values": {"sites": {"Ba": {"Vzz_1e21_V_per_m2": 5.02, "asymmetry": 0.36, "isotope": "137Ba", "quadrupole_coupling_size_MHz": 28.6, "highest_NQR_line_MHz": 14.6}, "U1": {"Vzz_1e21_V_per_m2": null}, "U2": {"Vzz_1e21_V_per_m2": null}, "S1": {"Vzz_1e21_V_per_m2": -1.53, "asymmetry": 0.02, "Vzz_axis": "along a", "isotope": "33S", "quadrupole_coupling_size_MHz": 2.56, "highest_NQR_line_MHz": 1.28}, "S2": {"Vzz_1e21_V_per_m2": -1.09, "asymmetry": 0.4, "Vzz_axis": "at 69° to its shortest bond (to U)", "isotope": "33S", "quadrupole_coupling_size_MHz": 1.83, "highest_NQR_line_MHz": 0.939}, "S3": {"Vzz_1e21_V_per_m2": -0.71, "asymmetry": 0.52, "Vzz_axis": "at 86° to its shortest bond (to U)", "isotope": "33S", "quadrupole_coupling_size_MHz": 1.19, "highest_NQR_line_MHz": 0.621}, "S4": {"Vzz_1e21_V_per_m2": -1.95, "asymmetry": 0.39, "Vzz_axis": "at 89° to its shortest bond (to U)", "isotope": "33S", "quadrupole_coupling_size_MHz": 3.27, "highest_NQR_line_MHz": 1.68}, "S5": {"Vzz_1e21_V_per_m2": 0.75, "asymmetry": 0.55, "Vzz_axis": "at 48° to its shortest bond (to U)", "isotope": "33S", "quadrupole_coupling_size_MHz": 1.26, "highest_NQR_line_MHz": 0.66}}}, "ground_state": {"method": "r²SCAN+rVV10", "program": "dft", "energy_above_hull_meV_per_atom": 50, "magnetic_order": "antiferromagnetic"}, "notes_on_the_results": {"notes": ["In 10²¹ V/m², Vzz comes out as −19.4 (asymmetry 0.99) at U1 and −19.5 (asymmetry 0.40) at U2. That isn't given as a value, since the f shell may be partly filled, and this calculation can't be relied on for which of its orbitals are filled.", "By Löwdin's projections, S1's p orbital along the axis of Vzz holds 1.57 electrons, and the two across it 1.50 each on average; S2's p orbital along the axis of Vzz holds 1.55 electrons, and the two across it 1.50 each on average; S4's p orbital along the axis of Vzz holds 1.56 electrons, and the two across it 1.47 each on average. These counts move charge from anions to cations, so they compare only between sites with like neighbours, and to about 0.03 electron. In our tests an imbalance of under 0.2 electron followed the gradient poorly.", "Where the asymmetry is near 1, Vzz's sign and axis say little.", "The remaining notes are on the crystal's structure and ground state.", "The ground state's band edges weren't searched for again with spin–orbit coupling, so its gap with that may be too wide."]}, "run_times": {"this_property": ["r²SCAN+rVV10 single point with electric field gradients (56 atoms, 36 k-points, spin-polarised): 8.3 min on 16 vCPUs (Intel Xeon).", "r²SCAN+rVV10 single point (56 atoms, 36 k-points, spin-polarised): 6.6 min on 16 vCPUs (Intel Xeon).", "Together these used 4.0 vCPU-hours."]}}